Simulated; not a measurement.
{"formula": "Fe8N", "space_group": "I4/mmm", "property": "surface energy and work function", "of": {"face": "(0 0 1)", "terminations": ["half a plane of Fe, with 2 Fe at 0.30 Å beneath it as cut", "half a plane of Fe, with Fe4N at 1.24 Å beneath it as cut"]}, "method": {"name": "r²SCAN on a slab", "program": "dft", "known_error": "In our r²SCAN tests on four faces of Fe and Ni, work functions were 0.25 to 1.0 eV too low, and Fe's mean surface energy matched measurement; other magnets' are untested."}, "notes": ["The slab was started in the crystal's magnetic order, and no other was tried at the face.", "The surface stress is rough: in our test on one face of a metal, it went from 0.8 to 1.9 N/m with the mesh and the thickness.", "The moments are sizes, for each element's outermost atoms, however deep those lie. Each is within a sphere whose radius is about 0.4 of its atom's shortest bond, so a change in that bond at the face changes the value by that alone.", "The cut leaves half of one plane on each side, and a face that ends in a whole plane can have very different values.", "The cut breaks 56.5 Fe–Fe (2.44 to 2.88 Å) and 4.6 Fe–N (1.84 Å) bonds per nm², for the two new faces together.", "The slab's two sides differ, so its energy and stress are their means, and any pair of numbers is in the order of the terminations.", "The slab is bare and stoichiometric. A learned potential (PET-OMat) chose its cut and starting positions, from which r²SCAN relaxed it, with its middle held. A reconstruction may have been missed, and no other thickness was tried.", "The remaining notes are on the crystal's structure and ground state.", "r²SCAN can give a metal moments that are too large, or that the real one lacks, and can choose the wrong order."], "values": {"mean_surface_energy_J_per_m2": 2.38, "work_function_eV": [3.85, 3.79], "mean_tensile_surface_stress_averaged_over_directions_N_per_m": 2.4, "outer_atoms_move_out_from_slab_middle_A": [{"Fe": 0.01}, {"Fe": -0.11}], "moment_within_spheres_of_topmost_atoms_μB": [{"Fe": 2.93}, {"Fe": 2.98}], "their_moment_within_spheres_in_the_crystal_μB": [{"Fe": 2.41}, {"Fe": 2.41}]}, "structure": {"cell": {"a": 5.72, "c": 6.173}, "sites": [["Fe", "4d", 0, 0.5, 0.25], ["Fe", "4e", 0, 0, 0.2985], ["Fe", "8h", 0.2409, 0.2409, 0], ["N", "2a", 0, 0, 0]], "relaxed_in": "r²SCAN", "starting_structure": "a calculated one from the Materials Project", "slab": {"atoms": 72, "thickness_A": 12.3, "surface_cell": {"a": 8.09, "b": 8.09, "gamma": 90.0}}}, "ground_state": {"method": "r²SCAN", "program": "dft", "energy_above_hull_meV_per_atom": 0, "magnetic_order": "ferromagnetic"}, "notes_on_the_results": {"notes": ["Another cut of this face gives 2.4 J/m², as the mean of its two sides.", "Another cut of this face gives 2.43 J/m²."]}, "run_times": {"this_property": ["The learned potential PET-OMat, first guess at the structure, which DFT may not use (9 atoms): 12 s on 4 vCPUs (AMD EPYC).", "The learned potential PET-OMat, screening and relaxations of candidate slabs, 3 runs (at most 96 atoms): from 38 s (1 face) to 3.0 min (12 faces) on 16 vCPUs, summing to 4.4 min.", "r²SCAN relaxation in a fixed cell, 6 runs (spin-polarised, cell with vacuum): from 62 s (36 atoms, 49 k-points, 5 steps) to 3.8 min (72 atoms, 25 k-points, 6 steps) on 16 vCPUs (AMD EPYC), summing to 14 min.", "r²SCAN single point, 11 runs (spin-polarised): from 42 s (9 atoms, 2,100 k-points) to 5.6 min (72 atoms, 49 k-points, cell with vacuum) on 16 vCPUs (AMD EPYC), summing to 25 min.", "Together these used 12 vCPU-hours.", "These runs were for 6 cuts of its faces together."]}}